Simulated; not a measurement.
{"formula": "ZnIn2CrF6", "space_group": "I4/mmm", "property": "infrared spectrum", "method": {"name": "r²SCAN+U (U = 1 eV on Cr), from the harmonic vibrations at Γ and the Born charges, with those charges from Berry phases, and with the electronic permittivity in HSE06", "program": "dft", "known_error": "In our tests of r²SCAN on 200 measured infrared and Raman lines of 41 crystals, half of the frequencies were within 1.6% and nine in ten within 7%, soft ones worst, but no intensity was compared with a measurement; none of those tests was on a magnet."}, "notes": ["In our tests HSE06's electronic permittivity was 5% below the measured one in MnO, and 7 to 25% below PBEsol+U's in four oxides.", "By symmetry, the optical modes are 2A1g + 2B1g + B2g + 3Eg, seen in Raman spectra alone; 4A2u + 5Eu, seen in infrared spectra alone; and A2g + B1u, seen in neither.", "Only a few kinds of bond are examined in naming a mode's motion, so it may also stretch others.", "The lines are at their harmonic, transverse frequencies, and a negative one is imaginary. Stability away from Γ wasn't calculated. Intensities are areas, averaged over directions and for a mole of the formula as it's written. A relative one has the largest as 100, and is null where symmetry forbids the line. Brackets give the direction of the field that is absorbed. Only the main shares of the kinetic energy are given.", "The remaining notes are on the crystal's structure and ground state.", "In our tests on five chlorides and bromides, the gap in r²SCAN with a U was up to 1.5 eV too narrow. We have tested no fluoride, whose gap may be several eV too narrow.", "r²SCAN+U can choose the wrong magnetic order, or give one to a crystal that really has none."], "caution": "Some of these results are doubtful; see the notes after them.", "values": {"infrared_active_lines": 9, "strongest_line_cm-1": null, "as_calculated_for_the_unstable_structure": {"strongest_line_cm-1": null, "its_intensity_km_per_mol": null, "total_intensity_km_per_mol": 2983, "highest_polar_longitudinal_frequency_cm-1": 511, "lines": [{"frequency_cm-1": -42, "symmetry": "Eu (⊥ c)", "relative_intensity": 100, "raman_active": false, "kinetic_energy": "F 48%, In 44%"}, {"frequency_cm-1": -28, "symmetry": "Eg", "relative_intensity": null, "raman_active": true, "kinetic_energy": "In 55%, F 45%"}, {"frequency_cm-1": 32, "symmetry": "A2u (∥ c)", "relative_intensity": 45, "raman_active": false, "kinetic_energy": "F 48%, In 44%"}, {"frequency_cm-1": 36, "symmetry": "A2g", "relative_intensity": null, "raman_active": false, "kinetic_energy": "F 100%"}, {"frequency_cm-1": 44, "symmetry": "B1g", "relative_intensity": null, "raman_active": true, "kinetic_energy": "In 97%"}, {"frequency_cm-1": 61, "symmetry": "Eg", "relative_intensity": null, "raman_active": true, "kinetic_energy": "F 78%, In 22%"}, {"frequency_cm-1": 113, "symmetry": "Eg", "relative_intensity": null, "raman_active": true, "kinetic_energy": "F 78%, In 22%"}, {"frequency_cm-1": 127, "symmetry": "Eu (⊥ c)", "relative_intensity": 27, "raman_active": false, "kinetic_energy": "F 76%"}, {"frequency_cm-1": 144, "symmetry": "B1u", "relative_intensity": null, "raman_active": false, "kinetic_energy": "F 100%"}, {"frequency_cm-1": 158, "symmetry": "A2u (∥ c)", "relative_intensity": 35, "raman_active": false, "kinetic_energy": "Cr 75%, F 20%"}, {"frequency_cm-1": 163, "symmetry": "A2u (∥ c)", "relative_intensity": 4, "raman_active": false, "kinetic_energy": "Zn 50%, F 37%"}, {"frequency_cm-1": 168, "symmetry": "Eu (⊥ c)", "relative_intensity": 54, "raman_active": false, "kinetic_energy": "F 54%, Zn 43%"}, {"frequency_cm-1": 178, "symmetry": "B1g", "relative_intensity": null, "raman_active": true, "kinetic_energy": "F 97%"}, {"frequency_cm-1": 244, "symmetry": "Eu (⊥ c)", "relative_intensity": 0, "raman_active": false, "kinetic_energy": "Cr 42%, Zn 29%, F 29%", "motion": "stretches Zn–F"}, {"frequency_cm-1": 274, "symmetry": "A1g", "relative_intensity": null, "raman_active": true, "kinetic_energy": "F 100%", "motion": "stretches Zn–F"}, {"frequency_cm-1": 348, "symmetry": "B2g", "relative_intensity": null, "raman_active": true, "kinetic_energy": "F 100%", "motion": "stretches Zn–F and Cr–F"}, {"frequency_cm-1": 373, "symmetry": "A2u (∥ c)", "relative_intensity": 29, "raman_active": false, "kinetic_energy": "F 69%, Zn 31%", "motion": "stretches Zn–F"}, {"frequency_cm-1": 462, "symmetry": "Eu (⊥ c)", "relative_intensity": 92, "raman_active": false, "kinetic_energy": "F 68%, Cr 32%", "motion": "stretches Cr–F"}, {"frequency_cm-1": 503, "symmetry": "A1g", "relative_intensity": null, "raman_active": true, "kinetic_energy": "F 100%", "motion": "stretches Zn–F and Cr–F"}]}}, "structure": {"cell": {"a": 5.75, "c": 8.913}, "sites": [["Zn", "2a", 0, 0, 0], ["In", "4d", 0, 0.5, 0.25], ["Cr", "2b", 0, 0, 0.5], ["F", "4e", 0, 0, 0.222], ["F", "8h", 0.2554, 0.2554, 0]], "relaxed_in": "r²SCAN+U (U = 1 eV on Cr)", "starting_structure": "a calculated one from the Alexandria database"}, "ground_state": {"method": "r²SCAN+U", "program": "dft", "energy_above_hull_meV_per_atom": 99, "magnetic_order": "ferromagnetic", "kind_of_order_is_decided_in_this_method": false}, "notes_on_the_results": {"notes": ["The mode at 42i cm⁻¹ would give the strongest line if its frequency were real. The second strongest line, at 462 cm⁻¹, is 92% as strong as the strongest, so a small error could make them change places. No line or strength counts as a value, since the structure is unstable.", "The Born charges, as means over directions and each element's atoms, are 2.54 for Zn, 2.11 for In, 2.34 for Cr and −1.52 for F.", "An imaginary frequency means that in r²SCAN+U the crystal would distort along that vibration. Moving the atoms along the vibration at 42i cm⁻¹ would lower the space group to Imm2 or Fmm2, or further, depending on how its components are combined.", "The remaining notes are on the crystal's structure and ground state.", "The magnetic order is undecided, since the lowest states are too close to rank with confidence.", "The gap depends on the order: in r²SCAN+U and on the same k-points, another state, with opposed spins and no net moment, has a gap that is 0.15 eV wider."]}, "run_times": {"this_property": ["r²SCAN+U finite-difference Γ-point phonons with their ground state (10 atoms, 5×5×5 k-mesh, spin-polarised): 61 s on 16 vCPUs (AMD EPYC).", "r²SCAN+U single point with Berry-phase polarisation, 12 runs (10 atoms, 5×5×5 k-mesh, spin-polarised): 11 to 59 s each on 4 vCPUs, summing to 6.1 min.", "r²SCAN+U single point with Berry-phase polarisation (10 atoms, 5×5×5 k-mesh, spin-polarised): 16 s on 16 vCPUs (AMD EPYC).", "HSE06 single point (10 atoms, 3×3×3 k-mesh, spin-polarised): 25 s on 16 vCPUs (AMD EPYC).", "HSE06 DFPT permittivity and Born charges with their ground state (10 atoms, 3×3×3 k-mesh, further k-points of its own for the field's response, spin-polarised): 3.6 min on 16 vCPUs (AMD EPYC).", "Together these used 1.8 vCPU-hours."]}}